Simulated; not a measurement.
{"formula": "Mg6In2Ga", "space_group": "P-62m", "property": "optical response and colour of a metal", "method": {"name": "r²SCAN", "program": "dft", "known_error": "In our tests on 21 metals, its reflectance near 633 nm missed the measured one by 4 percentage points in the median, but by 19 to 28 in copper, TiN and AuAl₂, and in an earlier test by 38 in VN."}, "notes": ["The spectrum is that of independent particles, without local fields or spin–orbit coupling. The free electrons' damping isn't calculated, but taken as 0.1 eV. The transitions between bands are smeared by 0.1 eV, and their lifetimes, which would smooth peaks and dips, are left out.", "A reflectance is a flat surface's at normal incidence, and the colour is that of its mirror reflection in daylight. They and ε are means over polarisations. The film is free-standing and has that mean ε, and the sunlight is AM1.5G. The sphere is far smaller than the wavelength, and a value for a range is a mean over photon energy.", "The lowest plasmon is taken as the first energy at which ε₁ rises through zero with an ε₂ under 2, or under 5 if that zero is sharp. The strongest peak of energy loss can lie far higher. Over 8 eV ε₁ often grazes zero, so the plasmon can be many eV wide, and another zero could have counted. Its energy hasn't been tested against measurement."], "structure": {"cell": {"a": 7.995, "c": 3.532}, "sites": [["Mg", "3f", 0.2674, 0, 0], ["Mg", "3g", 0.6292, 0, 0.5], ["In", "2c", "1/3", "2/3", 0], ["Ga", "1b", 0, 0, 0.5]], "relaxed_in": "r²SCAN", "starting_structure": "a calculated one from the Alexandria database"}, "values": {"unscreened_plasma_energy_of_free_electrons_eV": 5.4, "least_unscreened_plasma_energy_over_polarisations_eV": 3.93, "polarisation_of_plasmon_and_onset": "along c", "lowest_plasmon_eV": 11.77, "interband_onset_eV": null, "reflectance_percent": {"450 nm": 81, "550 nm": 79, "633 nm": 77, "650 nm": 77}, "permittivity_at_633_nm": {"ε1": -28, "ε2": 46}, "interband_ε2": {"0.5 eV": 46, "0.75 eV": 43, "1 eV": 38, "1.25 eV": 38, "1.5 eV": 62, "2 eV": 42, "3 eV": 9.5, "5 eV": 1.6}, "plasmonic_quality_−ε1/ε2_at_633_nm": 0.61, "colour_CIELAB": {"L*": 91, "a*": -1, "b*": -1, "C*": 2}, "sunlight_absorbed_by_an_opaque_piece_percent": 25, "daylight_through_a_10_nm_film_percent": 9, "width_of_hyperbolic_range_eV": 0.0, "absorption_of_a_small_sphere_in_water_um2_per_um3": {"400 to 700 nm": 6.3, "700 to 1350 nm": 2.3}, "mean_interband_ε2_from_800_to_2500_nm": 43}, "ground_state": {"method": "r²SCAN", "program": "dft", "energy_above_hull_meV_per_atom": 0, "magnetic_order": "none"}, "notes_on_the_results": {"notes": ["The free electrons' plasma energy is 5.40 eV (3.9 across c and 7.5 along c). The plasmon is given for light polarised along c, where the crystal conducts best. With the transitions between bands, the lowest plasmon lies at 11.77 eV, where that polarisation's ε₁ rises through zero and ε₂, with the free electrons' part, is 0.12.", "Up to 8 eV, the mean ε₂ of the transitions between bands has a local peak of 64 at 1.6 eV. For light polarised along c, the ε₂ of the transitions between bands is already over 1 at 0.3 eV, the lowest energy that is looked at, so no onset is given. A clear window, in which it stays under 1 just above the plasmon, is looked for only where the plasmon lies under 5 eV.", "The absorption of a small sphere of it in water has no strong, clear peak between 0.5 and 5 eV, but rises to 116 μm² per μm³ by 5 eV. The sphere's plasmon needs ε₁ near −3.5 and a small ε₂.", "From 0.60 eV to 1.66 eV, ε₁ is negative for one polarisation and positive for another. But to count as hyperbolic it has to be larger in size than ε₂ in both, and no such range is 0.05 eV wide. Within that stretch it comes nearest at 1.24 eV, where ε is 30 + 41i across c and −26 + 35i along c."]}, "run_times": {"this_property": ["r²SCAN single point with independent-particle optics (9 atoms, 432 k-points, 109 bands, k·p interpolation between the k-points): 84 s on 4 vCPUs (AMD EPYC)."]}}